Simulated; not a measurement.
{"formula": "Zr6ON", "space_group": "R32", "property": "electric field gradients and quadrupole couplings", "method": {"name": "r²SCAN", "program": "dft", "known_error": "In our tests on 74 crystals, 83 quadrupole couplings of various elements lay typically 10% from the measured ones, and within 25% four times in five, though small ones can be far off."}, "notes": ["The gradients are for atoms at rest. Vzz is the tensor's principal value of largest size. A coupling is the size of eQVzz/h, for the isotope's tabulated quadrupole moment Q (Stone, IAEA, INDC(NDS)-0833, 2021). A site's number counts its element's sites in the structure's order."], "caution": "Some of these results are doubtful; see the notes after them.", "structure": {"cell": {"a": 5.656, "c": 31.4}, "sites": [["Zr", "9d", 0.3411, 0, 0], ["Zr", "9e", 0.3487, 0, 0.5], ["Zr", "18f", 0.0031, 0.6561, 0.9164], ["O", "6c", 0, 0, 0.3746], ["N", "6c", 0, 0, 0.2087]], "relaxed_in": "r²SCAN", "starting_structure": "a calculated one, made by putting other elements into a structure from the Materials Project or the Crystallography Open Database and relaxing it with the learned potential PET-OMat"}, "values": {"sites": {"Zr1": {"Vzz_1e21_V_per_m2": -3.21, "asymmetry": 0.82, "isotope": "91Zr", "quadrupole_coupling_size_MHz": 13.6, "highest_NQR_line_MHz": 3.72}, "Zr2": {"Vzz_1e21_V_per_m2": -10.1, "asymmetry": 0.35, "isotope": "91Zr", "quadrupole_coupling_size_MHz": 42.8, "highest_NQR_line_MHz": 12.5}, "Zr3": {"Vzz_1e21_V_per_m2": -6.83, "asymmetry": 0.28, "isotope": "91Zr", "quadrupole_coupling_size_MHz": 29.1, "highest_NQR_line_MHz": 8.6}, "O": {"Vzz_1e21_V_per_m2": -0.34, "asymmetry": 0.0, "isotope": "17O", "quadrupole_coupling_size_MHz": 0.21, "highest_NQR_line_MHz": 0.063}, "N": {"Vzz_1e21_V_per_m2": -0.23, "asymmetry": 0.0, "Vzz_axis": "along c", "isotope": "14N", "quadrupole_coupling_size_MHz": 0.116, "highest_NQR_line_MHz": 0.087}}}, "ground_state": {"method": "r²SCAN", "program": "dft", "energy_above_hull_meV_per_atom": 6, "magnetic_order": "none"}, "notes_on_the_results": {"notes": ["By Löwdin's projections, N's p orbital along the axis of Vzz holds 1.41 electrons, and the two across it 1.40 each on average. These counts move charge from anions to cations, so they compare only between sites with like neighbours, and to about 0.03 electron. In our tests an imbalance of under 0.2 electron followed the gradient poorly.", "At Zr1, Zr2, Zr3 and O, a coarser mesh of k-points may change the gradient by up to a quarter, or by 0.04 × 10²¹ V/m² where it is small.", "Where the asymmetry is near 1, Vzz's sign and axis say little.", "The remaining notes are on the crystal's structure and ground state.", "The crystal lies 6 meV per atom above another structure of this formula, one from Alexandria in space group P-31c."]}, "run_times": {"this_property": ["r²SCAN single point with electric field gradients, 2 runs (16 atoms): 10 s (392 k-points) and 20 s (722 k-points) on 16 vCPUs (AMD EPYC).", "r²SCAN single point (16 atoms, 392 k-points): 15 s on 16 vCPUs (AMD EPYC).", "Together these used 12 vCPU-minutes."]}}